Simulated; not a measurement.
{"formula": "ZnCoF5", "space_group": "C2/c", "property": "magnetic ground state among collinear orders", "method": {"name": "r²SCAN+U (U = 2.3 eV on Co)", "program": "dft", "known_error": "On oxides and halides with a U in our tests, it told rightly whether a magnet has a net moment or is an antiferromagnet in 158 of 184, missed measured ordered moments by 0.3 μB on average, and gave an order to 10 of 11 that really have none. Its competing phases and elements may have used any of our builds. Put on one zero, their energies agreed within 0.13 meV per atom in nine of ten, but about one magnetic run in fifty ended in another state."}, "notes": ["The moments are spins alone, and a site's is that within a sphere whose radius is about 0.4 of its atom's shortest bond.", "A label such as F2 counts that element's sites, in the structure's order.", "In our tests on five chlorides and bromides, the gap in r²SCAN with a U was up to 1.5 eV too narrow. We have tested no fluoride, whose gap may be several eV too narrow."], "caution": "Some of these results are doubtful; see the notes after them.", "values": {"magnetic_order": "antiferromagnetic", "kind_of_order_is_decided_in_this_method": true, "net_moment_μB_per_formula_unit": 0.0, "site_moments_μB": {"Co": [3.1, -3.1], "F2": [0.08, -0.08], "F3": [0.15, -0.15]}, "list_of_orders": [{"order": "the ground state's order (spins opposed in all of the Co–Co pairs at 3.67 Å, none at 5.19 Å and all at 5.21 Å)", "energy_meV_per_magnetic_atom": -19.6}, {"order": "spins opposed in all of the Co–Co pairs at 3.67 Å, half at 5.19 Å and half at 5.21 Å", "energy_meV_per_magnetic_atom": -19.2}, {"order": "spins opposed in all of the Co–Co pairs at 3.67 Å, all at 5.19 Å and none at 5.21 Å", "energy_meV_per_magnetic_atom": -18.0}, {"order": "spins opposed in half of the Co–Co pairs at 3.67 Å, half at 5.19 Å and all at 5.21 Å", "energy_meV_per_magnetic_atom": -12.8}, {"order": "parallel spins", "energy_meV_per_magnetic_atom": 0}]}, "structure": {"cell": {"a": 8.427, "b": 6.114, "c": 7.343, "beta": 116.22}, "sites": [["Zn", "4e", 0, 0.4689, 0.25], ["Co", "4a", 0, 0, 0], ["F", "4e", 0, 0.1224, 0.25], ["F", "8f", 0.0297, 0.3057, 0.9587], ["F", "8f", 0.2399, 0.0445, 0.6351]], "relaxed_in": "r²SCAN+U (U = 2.3 eV on Co)", "starting_structure": "a calculated one from the Materials Project"}, "ground_state": {"method": "r²SCAN+U", "program": "dft", "energy_above_hull_meV_per_atom": 33}, "notes_on_the_results": {"notes": ["By their coarse meshes of k-points, the list's energies can be several meV off.", "In a separate calculation of its elastic constants at 0 K, a strain lowered the structure's energy, so it came out mechanically unstable. These values are for it undistorted.", "Spins are opposed in all of the Co–Co pairs at 3.67 Å and in none at 5.19 Å. The spins form alternating (1 0 −1) layers, 3.3 Å apart.", "This is the lowest state found from nine collinear starts. The list's distances and energies, per Co, are from rougher runs with fewer k-points, on the structure relaxed from parallel spins. With the full k-points, and relaxed only where that promised a gain, this state lies 19.6 meV per Co below parallel spins. Relaxing this order promised next to no gain, so its structure is the one to which the parallel start relaxed. The list leaves out further states, from −9.1 up.", "The electrons with a U may settle in several states, and this is the lowest that a search found in this cell."]}}